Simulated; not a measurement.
{"formula": "Ni2PdGe2", "space_group": "Immm", "property": "relaxed structure and formation energy", "method": {"name": "r²SCAN", "program": "dft", "known_error": "On alloys and other crystals with few anions or none in our tests, it missed measured formation enthalpies by 0.05 eV per atom and volumes by 1.5% on average. Its competing phases and elements may have used any of our builds. Put on one zero, their energies agreed within 0.13 meV per atom in nine of ten, but about one magnetic run in fifty ended in another state."}, "notes": ["A learned potential took the relaxation's first steps, and DFT finished it. No distortion of lower symmetry was looked for, except any that an order of spins or orbitals brings, so the crystal may be unstable against one.", "The hull is built from a list of measured and predicted phases of these elements, in the same method. Most of those were relaxed by a learned potential and then loosely by DFT, which in a few left the potential's cell as it was.", "In our tests the cohesive energies of 22 transition metals missed by 0.4 eV per atom on average, and a compound carries its elements' errors in proportion.", "The states at the Fermi level are averaged over about 0.1 eV.", "Our list of phases has no other structure of this formula, so none was compared."], "values": {"formation_energy_eV_per_atom": -0.26, "energy_above_hull_meV_per_atom": 107, "cohesive_energy_eV_per_atom": 4.49, "band_gap_eV": 0.0, "states_at_fermi_level_per_eV_per_atom": 0.41, "unenhanced_sommerfeld_coefficient_mJ_per_K2_per_mol_of_atoms": 0.96, "density_g_per_cm3": 9.08, "volume_Å3_per_atom": 13.5, "magnetic_order": "none", "dimensions_of_bonding": 3, "is_polar": false, "nearest_neighbours_Å": {"Ni–Ge": 2.35, "Pd–Ge": 2.5}, "neighbours": {"Ni": "5 Ge (1 at 2.35 and 4 at 2.45 Å), 6 Ni (4 at 2.79 and 2 at 2.81 Å) and 2 Pd at 2.85 Å", "Pd": "4 Ge at 2.50 Å, 2 Pd at 2.81 Å and 4 Ni at 2.85 Å", "Ge": "5 Ni (1 at 2.35 and 4 at 2.45 Å), 2 Pd at 2.50 Å and 2 Ge at 2.81 Å"}, "lowest_mixture_of_other_formulas": [{"formula": "NiPdGe", "space_group": "P4/nmm", "share_of_atoms": 0.6, "formation_energy_eV_per_atom": -0.437, "structure_is_from": "the Materials Project"}, {"formula": "NiGe", "space_group": "Pnma", "share_of_atoms": 0.4, "formation_energy_eV_per_atom": -0.263, "structure_is_from": "the Materials Project"}], "energy_above_that_mixture_meV_per_atom": 107}, "structure": {"cell": {"a": 2.805, "b": 3.686, "c": 13.058}, "sites": [["Ni", "4i", 0, 0, 0.1902], ["Pd", "2b", 0, 0.5, 0.5], ["Ge", "4i", 0, 0, 0.3704]], "relaxed_in": "r²SCAN", "before_relaxation": {"source": "a calculated one from the Alexandria database", "space_group": "Immm", "cell": {"a": 2.834, "b": 3.741, "c": 13.153}, "sites": [["Ni", "4i", 0, 0, 0.1899], ["Pd", "2b", 0, 0.5, 0.5], ["Ge", "4i", 0, 0, 0.371]]}}, "notes_on_the_results": {"notes": ["The formation energy is relative to ferromagnetic fcc Ni, fcc Pd (ferromagnetic in r²SCAN, unlike the real metal; the moments lower that metal by about 10 meV per Pd atom) and diamond Ge.", "No lower state came from starting with parallel spins."]}, "run_times": {"relaxation_and_ground_state": ["The learned potential PET-OMat, first guess at the structure, which DFT may not use (5 atoms): 9 s on 4 vCPUs (AMD EPYC).", "r²SCAN single point, 5 runs (5 atoms): from 8 s (480 k-points, spin-polarised, light settings) to 32 s (1,280 k-points) on 4 vCPUs (Intel Xeon), summing to 86 s.", "r²SCAN relaxation (5 atoms, 560 k-points, 5 steps): 18 s on 4 vCPUs (Intel Xeon).", "r²SCAN relaxation (5 atoms, 1,280 k-points, 5 steps): 31 s on 16 vCPUs (Intel Xeon).", "r²SCAN single point with band energies (5 atoms, 640 k-points, bands at 535 k-points): 18 s on 4 vCPUs (Intel Xeon).", "Together these used 17 vCPU-minutes."]}}